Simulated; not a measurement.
{"formula": "VW", "space_group": "Cmmm", "property": "orbital make-up of the electronic states", "method": {"name": "r²SCAN, with Löwdin's projections of the states", "program": "our DFT code", "known_error": "In our tests on 61 crystals, our DFT code and VASP agreed within 0.05 eV on a centre and 1 point on a share nine times in ten, but another choice of orbitals often changes a share by 10 to 60% of itself, and typically moves a centre by 0.1 eV, or by 0.3 for an early metal's d and 0.7 for a metal's p."}, "notes": ["Our DFT code projects the states on free atoms' orbitals, made orthogonal by Löwdin's method, and our own script averages over energy, so counts and shares are approximate.", "A shell's centre is the mean energy of the middle 80% of its filled states, over all its element's atoms, and its marks are the means around their 10% and 90% points. Its count includes its share of the bonds, so a formally empty shell has one too.", "Energies are from the Fermi level, and states are counted down to −17 eV. A shell may have gaps between its marks, so its centre is a mean and needn't be a level. Weight in a distant band can pull a mark far out, and the centre too.", "Densities of states are of both spins, and are converged to about 5%, except beside narrow peaks and in dips. Those at the Fermi level are averaged over about 0.1 eV, so beside a steep edge they take in its tail.", "The rest of the states lies in shells that aren't named, such as most elements' outer s, or in no orbital, as between the atoms. Most metals' empty p shells aren't projected on, so their neighbours' counts and shares take in part of that weight.", "These states are calculated without spin–orbit coupling, which would split W 5d."], "values": {"filled_shells": {"V 3d": {"electrons_per_atom": 3.9, "centre_eV": -1.46, "lower_mark_eV": -3.6, "upper_mark_eV": -0.2}, "W 5d": {"electrons_per_atom": 5.0, "centre_eV": -2.43, "lower_mark_eV": -4.3, "upper_mark_eV": -0.8}}, "states_at_the_fermi_level_per_eV_per_atom": 0.94, "mean_states_per_eV_per_atom_in_ranges_from_the_fermi_level": {"−1.5 to 0 eV": 1.36, "−0.3 to 0 eV": 1.22, "0 to 0.3 eV": 0.64, "0 to 1.5 eV": 0.54}, "shares_at_the_fermi_level_percent": {"V 3d": 64, "W 5d": 22, "the rest": 14}, "states_at_the_fermi_level_per_eV_per_atom_of_its_element": {"V 3d": 1.19, "W 5d": 0.41}}, "structure": {"cell": {"a": 3.083, "b": 4.439, "c": 4.265}, "sites": [["V", "2a", 0, 0, 0], ["W", "2c", 0.5, 0, 0.5]], "relaxed_in": "r²SCAN", "starting_structure": "a calculated one from the Materials Project"}, "ground_state": {"method": "r²SCAN", "program": "our DFT code", "energy_above_hull_meV_per_atom": 14, "magnetic_order": "none"}, "notes_on_the_results": {"notes": ["Within 1.5 eV of the Fermi level the density of states, per eV and atom and averaged over about 0.1 eV, is highest (1.61) at −1.35 eV. It stays above half of that from −2.38 to +0.08 eV, which reaches beyond those 1.5 eV. Within 1.5 eV of the Fermi level it is lowest (0.38) at +0.55 eV.", "The remaining notes are on the crystal's structure and ground state.", "The crystal lies 14 meV per atom above another structure of this formula, one from OQMD in space group Imma."]}, "run_times": {"this_property": ["Our DFT code, r²SCAN single point with density of states (2 atoms, 1,568 k-points, 10,816-point k-mesh for the density of states): 15 s on 4 vCPUs (AMD EPYC)."]}}